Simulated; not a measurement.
{"series": "Ga on the As site of GaAs in a stack of HfO₂ on GaAs(110), by its depth at interface 1, the upper (110) face of GaAs under HfO₂", "what_changes": "its depth, and with it the local bonds and strain, and the potential of any built-in field, which in a glass is an accident of this small cell", "about": "These values are gathered from the members' own records, and the series may have further members that aren't given here. A pair of members is compared in the methods that have both. The methods disagree on it if two put it in opposite orders, each by more than any stated margin, and it's otherwise too close to tell if one is within that margin. Signs are counted likewise. A percentage is null where the mean size is within the margin. Agreement between methods doesn't show that they're right.", "quantities": [{"quantity": "the level +2/+1, in eV over the valence edge of GaAs", "methods_and_checks": ["Plane-wave PAW DFT, with waves that fade out about a cutoff of 510 eV and end at 561, the one k-point (¼, ¼, ¼) and 0.01 eV of Gaussian smearing. The meta-GGA r²SCAN and the screened hybrid HSE06 each relaxed all the atoms, at a fixed lattice. Each cell is a periodic stack of 200 to 350 atoms or so, and a charge's images are corrected for in a model of layered dielectrics. Each charge has the lowest form that a search found near that site with the charge kept at the defect. Where a level lies outside the stack's gap, one of its charges is only metastable, and may lie several eV over a form that gives its carrier to the bands. A layer's band edges are calculated apart, in the same functional on a k-mesh, and lined up by the potential at its inner atoms. They are the bulk material's, and lack a thin layer's confinement, though a monolayer's are those of the lone sheet. A crystal's have r²SCAN's shift from spin–orbit coupling, which nothing else has, and a glass's lie in the tails of its bands. Against 10 measured levels of dangling bonds at Si and SiC under SiO₂, HSE06 was 0.58 eV off on average (28% of the gap). That failed our check, as it did no better between like cases than predicting no change. On Si its +1/0 levels were on average 0.31 eV too low (28%), and its 0/−1 levels 0.13 eV too high (12%). On SiC those of a C adatom over a second-layer C, which may not be the measured centre, were 2.01 eV too high (62%). Against 46 measured levels of main-group defects in bulk crystals, placed in the middle of such stacks' channels, HSE06 gave a value for 43, and was 0.13 eV off on average (7% of the gap). That missed our marks, but beat predicting no change between like cases. Against 24 measured levels of transition metals placed likewise, HSE06 was 0.18 eV off on average (13% of the gap). That passed our check. Against 9 measured levels in insulators, which are less surely assigned, HSE06 gave a value for 7, and was 0.54 eV off on average (8% of the insulator's calculated gap), mostly too low. That missed our marks, but beat predicting no change between like cases. Against 36 measured valence offsets at insulators, HSE06 was 0.73 eV off on average (36% of their size), mostly too low. That missed our marks, but beat predicting no change between like cases. HSE06's isotropic hyperfine couplings were a median of 22% from 9 measured ones. That missed our marks, but beat predicting no change between like cases. On HfO₂ on GaAs(110): Its faces' As was allowed to bond to the film's metal but not to O, which sets a large dipole. One As atom there is threefold. In HSE06 the film's bands, and probably its defects' levels with them, lie 1.1 eV lower against the channel than on a cation-terminated (001) face, and the barrier for electrons is 1.0 eV in place of 2.1."], "members": [{"member": "7.3 Å into the GaAs from interface 1, the upper (110) face of GaAs under HfO₂ (at As57, which was bonded to four Ga)", "HSE06": -0.37, "HISS": -0.19, "TASK": -0.68, "r²SCAN": -0.66}, {"member": "5.2 Å into the GaAs from interface 1, the upper (110) face of GaAs under HfO₂ (at As62, which was bonded to four Ga)", "note": "In charge +2 the atoms ended in different forms in HSE06 and r²SCAN, so part of their difference is one of structure.", "HSE06": -0.11, "HISS": -0.01, "TASK": -0.35, "r²SCAN": -0.35}, {"member": "3.1 Å into the GaAs from interface 1, the upper (110) face of GaAs under HfO₂ (at As77, which was bonded to four Ga)", "note": "In HSE06 these two charges are never the lowest together. In HSE06 these atoms have left their sites in the clean stack, by up to 1.7 Å: in charge +2, Ga218 and Ga75. The energies and levels of such a charge include that rearrangement. A cell of twice the area moves HSE06's energy of charge +2 by +0.17 eV, so the values aren't converged to better than that.", "HSE06": 0.24, "HISS": 0.37, "TASK": -0.25, "r²SCAN": -0.33}, {"member": "1.1 Å into the GaAs from interface 1, the upper (110) face of GaAs under HfO₂ (at As87, which was bonded to three Ga and one Hf)", "note": "In HSE06's charge −1 and −2 the atoms that have moved or rebonded reach nearly or right across the cell, so that form may need its own periodic images. ", "HSE06": -0.29, "HISS": -0.16, "TASK": -0.52, "r²SCAN": -0.59}], "agreement": {"margin": 0.05, "HISS against HSE06": {"on_each_member's_sign": {"agree": 3, "disagree": 0, "too_close_to_tell": 1}, "on_each_pair's_order": {"agree": 5, "disagree": 0, "too_close_to_tell": 1}, "mean_difference": 0.135, "mean_absolute_difference_as_percent_of_the_mean_size": 53.5, "mean_absolute_difference_in_changes_between_members_as_percent_of_their_mean_size": 11.9}, "TASK against HSE06": {"on_each_member's_sign": {"agree": 3, "disagree": 1}, "on_each_pair's_order": {"agree": 6, "disagree": 0}, "mean_difference": -0.318, "mean_absolute_difference_as_percent_of_the_mean_size": 125.7, "mean_absolute_difference_in_changes_between_members_as_percent_of_their_mean_size": 42.3}, "r²SCAN against HSE06": {"on_each_member's_sign": {"agree": 3, "disagree": 1}, "on_each_pair's_order": {"agree": 5, "disagree": 0, "too_close_to_tell": 1}, "mean_difference": -0.35, "mean_absolute_difference_as_percent_of_the_mean_size": 138.6, "mean_absolute_difference_in_changes_between_members_as_percent_of_their_mean_size": 49.8}}}, {"quantity": "the level +1/0, in eV over the valence edge of GaAs", "methods_and_checks": ["Plane-wave PAW DFT, with waves that fade out about a cutoff of 510 eV and end at 561, the one k-point (¼, ¼, ¼) and 0.01 eV of Gaussian smearing. The meta-GGA r²SCAN and the screened hybrid HSE06 each relaxed all the atoms, at a fixed lattice. Each cell is a periodic stack of 200 to 350 atoms or so, and a charge's images are corrected for in a model of layered dielectrics. Each charge has the lowest form that a search found near that site with the charge kept at the defect. Where a level lies outside the stack's gap, one of its charges is only metastable, and may lie several eV over a form that gives its carrier to the bands. A layer's band edges are calculated apart, in the same functional on a k-mesh, and lined up by the potential at its inner atoms. They are the bulk material's, and lack a thin layer's confinement, though a monolayer's are those of the lone sheet. A crystal's have r²SCAN's shift from spin–orbit coupling, which nothing else has, and a glass's lie in the tails of its bands. Against 10 measured levels of dangling bonds at Si and SiC under SiO₂, HSE06 was 0.58 eV off on average (28% of the gap). That failed our check, as it did no better between like cases than predicting no change. On Si its +1/0 levels were on average 0.31 eV too low (28%), and its 0/−1 levels 0.13 eV too high (12%). On SiC those of a C adatom over a second-layer C, which may not be the measured centre, were 2.01 eV too high (62%). Against 46 measured levels of main-group defects in bulk crystals, placed in the middle of such stacks' channels, HSE06 gave a value for 43, and was 0.13 eV off on average (7% of the gap). That missed our marks, but beat predicting no change between like cases. Against 24 measured levels of transition metals placed likewise, HSE06 was 0.18 eV off on average (13% of the gap). That passed our check. Against 9 measured levels in insulators, which are less surely assigned, HSE06 gave a value for 7, and was 0.54 eV off on average (8% of the insulator's calculated gap), mostly too low. That missed our marks, but beat predicting no change between like cases. Against 36 measured valence offsets at insulators, HSE06 was 0.73 eV off on average (36% of their size), mostly too low. That missed our marks, but beat predicting no change between like cases. HSE06's isotropic hyperfine couplings were a median of 22% from 9 measured ones. That missed our marks, but beat predicting no change between like cases. On HfO₂ on GaAs(110): Its faces' As was allowed to bond to the film's metal but not to O, which sets a large dipole. One As atom there is threefold. In HSE06 the film's bands, and probably its defects' levels with them, lie 1.1 eV lower against the channel than on a cation-terminated (001) face, and the barrier for electrons is 1.0 eV in place of 2.1."], "members": [{"member": "7.3 Å into the GaAs from interface 1, the upper (110) face of GaAs under HfO₂ (at As57, which was bonded to four Ga)", "HSE06": 0.0, "HISS": 0.11, "TASK": -0.1, "r²SCAN": -0.13}, {"member": "5.2 Å into the GaAs from interface 1, the upper (110) face of GaAs under HfO₂ (at As62, which was bonded to four Ga)", "note": "In charge +2 the atoms ended in different forms in HSE06 and r²SCAN, so part of their difference is one of structure.", "HSE06": 0.05, "HISS": 0.15, "TASK": -0.1, "r²SCAN": -0.1}, {"member": "3.1 Å into the GaAs from interface 1, the upper (110) face of GaAs under HfO₂ (at As77, which was bonded to four Ga)", "note": "In HSE06 these two charges are never the lowest together. In HSE06 these atoms have left their sites in the clean stack, by up to 1.7 Å: in charge +2, Ga218 and Ga75. The energies and levels of such a charge include that rearrangement. A cell of twice the area moves HSE06's energy of charge +2 by +0.17 eV, so the values aren't converged to better than that.", "HSE06": 0.13, "HISS": 0.24, "TASK": -0.03, "r²SCAN": -0.04}, {"member": "1.1 Å into the GaAs from interface 1, the upper (110) face of GaAs under HfO₂ (at As87, which was bonded to three Ga and one Hf)", "note": "In HSE06's charge −1 and −2 the atoms that have moved or rebonded reach nearly or right across the cell, so that form may need its own periodic images. ", "HSE06": -0.21, "HISS": -0.12, "TASK": -0.39, "r²SCAN": -0.36}], "agreement": {"margin": 0.05, "HISS against HSE06": {"on_each_member's_sign": {"agree": 2, "disagree": 0, "too_close_to_tell": 2}, "on_each_pair's_order": {"agree": 5, "disagree": 0, "too_close_to_tell": 1}, "mean_difference": 0.102, "mean_absolute_difference_as_percent_of_the_mean_size": 105.1, "mean_absolute_difference_in_changes_between_members_as_percent_of_their_mean_size": 6.5}, "TASK against HSE06": {"on_each_member's_sign": {"agree": 1, "disagree": 0, "too_close_to_tell": 3}, "on_each_pair's_order": {"agree": 5, "disagree": 0, "too_close_to_tell": 1}, "mean_difference": -0.148, "mean_absolute_difference_as_percent_of_the_mean_size": 151.3, "mean_absolute_difference_in_changes_between_members_as_percent_of_their_mean_size": 23.4}, "r²SCAN against HSE06": {"on_each_member's_sign": {"agree": 1, "disagree": 0, "too_close_to_tell": 3}, "on_each_pair's_order": {"agree": 5, "disagree": 0, "too_close_to_tell": 1}, "mean_difference": -0.15, "mean_absolute_difference_as_percent_of_the_mean_size": 153.8, "mean_absolute_difference_in_changes_between_members_as_percent_of_their_mean_size": 11.2}}}, {"quantity": "the level 0/−1, in eV over the valence edge of GaAs", "methods_and_checks": ["Plane-wave PAW DFT, with waves that fade out about a cutoff of 510 eV and end at 561, the one k-point (¼, ¼, ¼) and 0.01 eV of Gaussian smearing. The meta-GGA r²SCAN and the screened hybrid HSE06 each relaxed all the atoms, at a fixed lattice. Each cell is a periodic stack of 200 to 350 atoms or so, and a charge's images are corrected for in a model of layered dielectrics. Each charge has the lowest form that a search found near that site with the charge kept at the defect. Where a level lies outside the stack's gap, one of its charges is only metastable, and may lie several eV over a form that gives its carrier to the bands. A layer's band edges are calculated apart, in the same functional on a k-mesh, and lined up by the potential at its inner atoms. They are the bulk material's, and lack a thin layer's confinement, though a monolayer's are those of the lone sheet. A crystal's have r²SCAN's shift from spin–orbit coupling, which nothing else has, and a glass's lie in the tails of its bands. Against 10 measured levels of dangling bonds at Si and SiC under SiO₂, HSE06 was 0.58 eV off on average (28% of the gap). That failed our check, as it did no better between like cases than predicting no change. On Si its +1/0 levels were on average 0.31 eV too low (28%), and its 0/−1 levels 0.13 eV too high (12%). On SiC those of a C adatom over a second-layer C, which may not be the measured centre, were 2.01 eV too high (62%). Against 46 measured levels of main-group defects in bulk crystals, placed in the middle of such stacks' channels, HSE06 gave a value for 43, and was 0.13 eV off on average (7% of the gap). That missed our marks, but beat predicting no change between like cases. Against 24 measured levels of transition metals placed likewise, HSE06 was 0.18 eV off on average (13% of the gap). That passed our check. Against 9 measured levels in insulators, which are less surely assigned, HSE06 gave a value for 7, and was 0.54 eV off on average (8% of the insulator's calculated gap), mostly too low. That missed our marks, but beat predicting no change between like cases. Against 36 measured valence offsets at insulators, HSE06 was 0.73 eV off on average (36% of their size), mostly too low. That missed our marks, but beat predicting no change between like cases. HSE06's isotropic hyperfine couplings were a median of 22% from 9 measured ones. That missed our marks, but beat predicting no change between like cases. On HfO₂ on GaAs(110): Its faces' As was allowed to bond to the film's metal but not to O, which sets a large dipole. One As atom there is threefold. In HSE06 the film's bands, and probably its defects' levels with them, lie 1.1 eV lower against the channel than on a cation-terminated (001) face, and the barrier for electrons is 1.0 eV in place of 2.1."], "members": [{"member": "7.3 Å into the GaAs from interface 1, the upper (110) face of GaAs under HfO₂ (at As57, which was bonded to four Ga)", "HSE06": 0.37, "HISS": 0.46, "TASK": 0.25, "r²SCAN": 0.17}, {"member": "5.2 Å into the GaAs from interface 1, the upper (110) face of GaAs under HfO₂ (at As62, which was bonded to four Ga)", "note": "In charge +2 the atoms ended in different forms in HSE06 and r²SCAN, so part of their difference is one of structure.", "HSE06": 0.46, "HISS": 0.7, "TASK": 0.37, "r²SCAN": 0.16}, {"member": "3.1 Å into the GaAs from interface 1, the upper (110) face of GaAs under HfO₂ (at As77, which was bonded to four Ga)", "note": "In HSE06 these two charges are never the lowest together. In HSE06 these atoms have left their sites in the clean stack, by up to 1.7 Å: in charge +2, Ga218 and Ga75. The energies and levels of such a charge include that rearrangement. A cell of twice the area moves HSE06's energy of charge +2 by +0.17 eV, so the values aren't converged to better than that.", "HSE06": 0.85, "HISS": 1.04, "TASK": 0.58, "r²SCAN": 0.5}, {"member": "1.1 Å into the GaAs from interface 1, the upper (110) face of GaAs under HfO₂ (at As87, which was bonded to three Ga and one Hf)", "note": "In HSE06's charge −1 and −2 the atoms that have moved or rebonded reach nearly or right across the cell, so that form may need its own periodic images. ", "HSE06": 0.99, "HISS": 1.19, "TASK": 1.0, "r²SCAN": 0.69}], "agreement": {"margin": 0.05, "HISS against HSE06": {"on_each_member's_sign": {"agree": 4, "disagree": 0}, "on_each_pair's_order": {"agree": 6, "disagree": 0}, "mean_difference": 0.18, "mean_absolute_difference_as_percent_of_the_mean_size": 27.0, "mean_absolute_difference_in_changes_between_members_as_percent_of_their_mean_size": 20.4}, "TASK against HSE06": {"on_each_member's_sign": {"agree": 4, "disagree": 0}, "on_each_pair's_order": {"agree": 6, "disagree": 0}, "mean_difference": -0.118, "mean_absolute_difference_as_percent_of_the_mean_size": 18.4, "mean_absolute_difference_in_changes_between_members_as_percent_of_their_mean_size": 38.7}, "r²SCAN against HSE06": {"on_each_member's_sign": {"agree": 4, "disagree": 0}, "on_each_pair's_order": {"agree": 5, "disagree": 0, "too_close_to_tell": 1}, "mean_difference": -0.288, "mean_absolute_difference_as_percent_of_the_mean_size": 43.1, "mean_absolute_difference_in_changes_between_members_as_percent_of_their_mean_size": 20.0}}}, {"quantity": "the level −1/−2, in eV over the valence edge of GaAs", "methods_and_checks": ["Plane-wave PAW DFT, with waves that fade out about a cutoff of 510 eV and end at 561, the one k-point (¼, ¼, ¼) and 0.01 eV of Gaussian smearing. The meta-GGA r²SCAN and the screened hybrid HSE06 each relaxed all the atoms, at a fixed lattice. Each cell is a periodic stack of 200 to 350 atoms or so, and a charge's images are corrected for in a model of layered dielectrics. Each charge has the lowest form that a search found near that site with the charge kept at the defect. Where a level lies outside the stack's gap, one of its charges is only metastable, and may lie several eV over a form that gives its carrier to the bands. A layer's band edges are calculated apart, in the same functional on a k-mesh, and lined up by the potential at its inner atoms. They are the bulk material's, and lack a thin layer's confinement, though a monolayer's are those of the lone sheet. A crystal's have r²SCAN's shift from spin–orbit coupling, which nothing else has, and a glass's lie in the tails of its bands. Against 10 measured levels of dangling bonds at Si and SiC under SiO₂, HSE06 was 0.58 eV off on average (28% of the gap). That failed our check, as it did no better between like cases than predicting no change. On Si its +1/0 levels were on average 0.31 eV too low (28%), and its 0/−1 levels 0.13 eV too high (12%). On SiC those of a C adatom over a second-layer C, which may not be the measured centre, were 2.01 eV too high (62%). Against 46 measured levels of main-group defects in bulk crystals, placed in the middle of such stacks' channels, HSE06 gave a value for 43, and was 0.13 eV off on average (7% of the gap). That missed our marks, but beat predicting no change between like cases. Against 24 measured levels of transition metals placed likewise, HSE06 was 0.18 eV off on average (13% of the gap). That passed our check. Against 9 measured levels in insulators, which are less surely assigned, HSE06 gave a value for 7, and was 0.54 eV off on average (8% of the insulator's calculated gap), mostly too low. That missed our marks, but beat predicting no change between like cases. Against 36 measured valence offsets at insulators, HSE06 was 0.73 eV off on average (36% of their size), mostly too low. That missed our marks, but beat predicting no change between like cases. HSE06's isotropic hyperfine couplings were a median of 22% from 9 measured ones. That missed our marks, but beat predicting no change between like cases. On HfO₂ on GaAs(110): Its faces' As was allowed to bond to the film's metal but not to O, which sets a large dipole. One As atom there is threefold. In HSE06 the film's bands, and probably its defects' levels with them, lie 1.1 eV lower against the channel than on a cation-terminated (001) face, and the barrier for electrons is 1.0 eV in place of 2.1."], "members": [{"member": "7.3 Å into the GaAs from interface 1, the upper (110) face of GaAs under HfO₂ (at As57, which was bonded to four Ga)", "HSE06": 0.67, "HISS": 0.83, "TASK": 0.64, "r²SCAN": 0.47}, {"member": "5.2 Å into the GaAs from interface 1, the upper (110) face of GaAs under HfO₂ (at As62, which was bonded to four Ga)", "note": "In charge +2 the atoms ended in different forms in HSE06 and r²SCAN, so part of their difference is one of structure.", "HSE06": 0.64, "HISS": 0.8, "TASK": 0.56, "r²SCAN": 0.43}, {"member": "3.1 Å into the GaAs from interface 1, the upper (110) face of GaAs under HfO₂ (at As77, which was bonded to four Ga)", "note": "In HSE06 these two charges are never the lowest together. In HSE06 these atoms have left their sites in the clean stack, by up to 1.7 Å: in charge +2, Ga218 and Ga75. The energies and levels of such a charge include that rearrangement. A cell of twice the area moves HSE06's energy of charge +2 by +0.17 eV, so the values aren't converged to better than that.", "HSE06": 0.58, "HISS": 0.75, "TASK": 0.52, "r²SCAN": 0.37}, {"member": "1.1 Å into the GaAs from interface 1, the upper (110) face of GaAs under HfO₂ (at As87, which was bonded to three Ga and one Hf)", "note": "In HSE06's charge −1 and −2 the atoms that have moved or rebonded reach nearly or right across the cell, so that form may need its own periodic images. ", "HSE06": 1.04, "HISS": 1.31, "TASK": 1.04, "r²SCAN": 0.8}], "agreement": {"margin": 0.05, "HISS against HSE06": {"on_each_member's_sign": {"agree": 4, "disagree": 0}, "on_each_pair's_order": {"agree": 4, "disagree": 0, "too_close_to_tell": 2}, "mean_difference": 0.19, "mean_absolute_difference_as_percent_of_the_mean_size": 25.9, "mean_absolute_difference_in_changes_between_members_as_percent_of_their_mean_size": 24.1}, "TASK against HSE06": {"on_each_member's_sign": {"agree": 4, "disagree": 0}, "on_each_pair's_order": {"agree": 4, "disagree": 0, "too_close_to_tell": 2}, "mean_difference": -0.0425, "mean_absolute_difference_as_percent_of_the_mean_size": 5.8, "mean_absolute_difference_in_changes_between_members_as_percent_of_their_mean_size": 19.1}, "r²SCAN against HSE06": {"on_each_member's_sign": {"agree": 4, "disagree": 0}, "on_each_pair's_order": {"agree": 5, "disagree": 0, "too_close_to_tell": 1}, "mean_difference": -0.215, "mean_absolute_difference_as_percent_of_the_mean_size": 29.4, "mean_absolute_difference_in_changes_between_members_as_percent_of_their_mean_size": 8.5}}}, {"quantity": "the formation energy of charge +2, in eV, with atoms exchanged with their elements and the Fermi level at the valence edge of GaAs", "methods_and_checks": ["Plane-wave PAW DFT, with waves that fade out about a cutoff of 510 eV and end at 561, the one k-point (¼, ¼, ¼) and 0.01 eV of Gaussian smearing. The meta-GGA r²SCAN and the screened hybrid HSE06 each relaxed all the atoms, at a fixed lattice. Each cell is a periodic stack of 200 to 350 atoms or so, and a charge's images are corrected for in a model of layered dielectrics. Each charge has the lowest form that a search found near that site with the charge kept at the defect. Where a level lies outside the stack's gap, one of its charges is only metastable, and may lie several eV over a form that gives its carrier to the bands. A layer's band edges are calculated apart, in the same functional on a k-mesh, and lined up by the potential at its inner atoms. They are the bulk material's, and lack a thin layer's confinement, though a monolayer's are those of the lone sheet. A crystal's have r²SCAN's shift from spin–orbit coupling, which nothing else has, and a glass's lie in the tails of its bands. Against 10 measured levels of dangling bonds at Si and SiC under SiO₂, HSE06 was 0.58 eV off on average (28% of the gap). That failed our check, as it did no better between like cases than predicting no change. On Si its +1/0 levels were on average 0.31 eV too low (28%), and its 0/−1 levels 0.13 eV too high (12%). On SiC those of a C adatom over a second-layer C, which may not be the measured centre, were 2.01 eV too high (62%). Against 46 measured levels of main-group defects in bulk crystals, placed in the middle of such stacks' channels, HSE06 gave a value for 43, and was 0.13 eV off on average (7% of the gap). That missed our marks, but beat predicting no change between like cases. Against 24 measured levels of transition metals placed likewise, HSE06 was 0.18 eV off on average (13% of the gap). That passed our check. Against 9 measured levels in insulators, which are less surely assigned, HSE06 gave a value for 7, and was 0.54 eV off on average (8% of the insulator's calculated gap), mostly too low. That missed our marks, but beat predicting no change between like cases. Against 36 measured valence offsets at insulators, HSE06 was 0.73 eV off on average (36% of their size), mostly too low. That missed our marks, but beat predicting no change between like cases. HSE06's isotropic hyperfine couplings were a median of 22% from 9 measured ones. That missed our marks, but beat predicting no change between like cases. On HfO₂ on GaAs(110): Its faces' As was allowed to bond to the film's metal but not to O, which sets a large dipole. One As atom there is threefold. In HSE06 the film's bands, and probably its defects' levels with them, lie 1.1 eV lower against the channel than on a cation-terminated (001) face, and the barrier for electrons is 1.0 eV in place of 2.1."], "members": [{"member": "7.3 Å into the GaAs from interface 1, the upper (110) face of GaAs under HfO₂ (at As57, which was bonded to four Ga)", "HSE06": 3.05, "HISS": 3.03, "r²SCAN": 3.24}, {"member": "5.2 Å into the GaAs from interface 1, the upper (110) face of GaAs under HfO₂ (at As62, which was bonded to four Ga)", "note": "In charge +2 the atoms ended in different forms in HSE06 and r²SCAN, so part of their difference is one of structure.", "HSE06": 2.66, "HISS": 2.59, "r²SCAN": 2.94}, {"member": "3.1 Å into the GaAs from interface 1, the upper (110) face of GaAs under HfO₂ (at As77, which was bonded to four Ga)", "note": "In HSE06 these atoms have left their sites in the clean stack, by up to 1.7 Å: in charge +2, Ga218 and Ga75. The energies and levels of such a charge include that rearrangement. A cell of twice the area moves HSE06's energy of charge +2 by +0.17 eV, so the values aren't converged to better than that.", "HSE06": 1.75, "HISS": 1.71, "r²SCAN": 2.45}, {"member": "1.1 Å into the GaAs from interface 1, the upper (110) face of GaAs under HfO₂ (at As87, which was bonded to three Ga and one Hf)", "note": "In HSE06's charge −1 and −2 the atoms that have moved or rebonded reach nearly or right across the cell, so that form may need its own periodic images. ", "HSE06": 2.15, "HISS": 2.05, "r²SCAN": 2.55}], "agreement": {"margin": 0.05, "all methods": {"on_each_member's_sign": {"agree": 4, "disagree": 0}, "on_each_pair's_order": {"agree": 6, "disagree": 0}}, "HISS against HSE06": {"on_each_member's_sign": {"agree": 4, "disagree": 0}, "on_each_pair's_order": {"agree": 6, "disagree": 0}, "mean_difference": -0.0575, "mean_absolute_difference_as_percent_of_the_mean_size": 2.4, "mean_absolute_difference_in_changes_between_members_as_percent_of_their_mean_size": 6.1}, "r²SCAN against HSE06": {"on_each_member's_sign": {"agree": 4, "disagree": 0}, "on_each_pair's_order": {"agree": 6, "disagree": 0}, "mean_difference": 0.393, "mean_absolute_difference_as_percent_of_the_mean_size": 16.3, "mean_absolute_difference_in_changes_between_members_as_percent_of_their_mean_size": 37.4}}}, {"quantity": "the formation energy of charge +1, in eV, with atoms exchanged with their elements and the Fermi level at the valence edge of GaAs", "methods_and_checks": ["Plane-wave PAW DFT, with waves that fade out about a cutoff of 510 eV and end at 561, the one k-point (¼, ¼, ¼) and 0.01 eV of Gaussian smearing. The meta-GGA r²SCAN and the screened hybrid HSE06 each relaxed all the atoms, at a fixed lattice. Each cell is a periodic stack of 200 to 350 atoms or so, and a charge's images are corrected for in a model of layered dielectrics. Each charge has the lowest form that a search found near that site with the charge kept at the defect. Where a level lies outside the stack's gap, one of its charges is only metastable, and may lie several eV over a form that gives its carrier to the bands. A layer's band edges are calculated apart, in the same functional on a k-mesh, and lined up by the potential at its inner atoms. They are the bulk material's, and lack a thin layer's confinement, though a monolayer's are those of the lone sheet. A crystal's have r²SCAN's shift from spin–orbit coupling, which nothing else has, and a glass's lie in the tails of its bands. Against 10 measured levels of dangling bonds at Si and SiC under SiO₂, HSE06 was 0.58 eV off on average (28% of the gap). That failed our check, as it did no better between like cases than predicting no change. On Si its +1/0 levels were on average 0.31 eV too low (28%), and its 0/−1 levels 0.13 eV too high (12%). On SiC those of a C adatom over a second-layer C, which may not be the measured centre, were 2.01 eV too high (62%). Against 46 measured levels of main-group defects in bulk crystals, placed in the middle of such stacks' channels, HSE06 gave a value for 43, and was 0.13 eV off on average (7% of the gap). That missed our marks, but beat predicting no change between like cases. Against 24 measured levels of transition metals placed likewise, HSE06 was 0.18 eV off on average (13% of the gap). That passed our check. Against 9 measured levels in insulators, which are less surely assigned, HSE06 gave a value for 7, and was 0.54 eV off on average (8% of the insulator's calculated gap), mostly too low. That missed our marks, but beat predicting no change between like cases. Against 36 measured valence offsets at insulators, HSE06 was 0.73 eV off on average (36% of their size), mostly too low. That missed our marks, but beat predicting no change between like cases. HSE06's isotropic hyperfine couplings were a median of 22% from 9 measured ones. That missed our marks, but beat predicting no change between like cases. On HfO₂ on GaAs(110): Its faces' As was allowed to bond to the film's metal but not to O, which sets a large dipole. One As atom there is threefold. In HSE06 the film's bands, and probably its defects' levels with them, lie 1.1 eV lower against the channel than on a cation-terminated (001) face, and the barrier for electrons is 1.0 eV in place of 2.1."], "members": [{"member": "7.3 Å into the GaAs from interface 1, the upper (110) face of GaAs under HfO₂ (at As57, which was bonded to four Ga)", "HSE06": 2.68, "HISS": 2.85, "r²SCAN": 2.58}, {"member": "5.2 Å into the GaAs from interface 1, the upper (110) face of GaAs under HfO₂ (at As62, which was bonded to four Ga)", "note": "In charge +2 the atoms ended in different forms in HSE06 and r²SCAN, so part of their difference is one of structure.", "HSE06": 2.56, "HISS": 2.58, "r²SCAN": 2.58}, {"member": "3.1 Å into the GaAs from interface 1, the upper (110) face of GaAs under HfO₂ (at As77, which was bonded to four Ga)", "note": "In HSE06 these atoms have left their sites in the clean stack, by up to 1.7 Å: in charge +2, Ga218 and Ga75. The energies and levels of such a charge include that rearrangement. A cell of twice the area moves HSE06's energy of charge +2 by +0.17 eV, so the values aren't converged to better than that.", "HSE06": 1.99, "HISS": 2.07, "r²SCAN": 2.12}, {"member": "1.1 Å into the GaAs from interface 1, the upper (110) face of GaAs under HfO₂ (at As87, which was bonded to three Ga and one Hf)", "note": "In HSE06's charge −1 and −2 the atoms that have moved or rebonded reach nearly or right across the cell, so that form may need its own periodic images. ", "HSE06": 1.86, "HISS": 1.88, "r²SCAN": 1.96}], "agreement": {"margin": 0.05, "all methods": {"on_each_member's_sign": {"agree": 4, "disagree": 0}, "on_each_pair's_order": {"agree": 5, "disagree": 0, "too_close_to_tell": 1}}, "HISS against HSE06": {"on_each_member's_sign": {"agree": 4, "disagree": 0}, "on_each_pair's_order": {"agree": 6, "disagree": 0}, "mean_difference": 0.0725, "mean_absolute_difference_as_percent_of_the_mean_size": 3.2, "mean_absolute_difference_in_changes_between_members_as_percent_of_their_mean_size": 16.8}, "r²SCAN against HSE06": {"on_each_member's_sign": {"agree": 4, "disagree": 0}, "on_each_pair's_order": {"agree": 5, "disagree": 0, "too_close_to_tell": 1}, "mean_difference": 0.0375, "mean_absolute_difference_as_percent_of_the_mean_size": 3.9, "mean_absolute_difference_in_changes_between_members_as_percent_of_their_mean_size": 25.4}}}, {"quantity": "the formation energy of charge 0, in eV, with atoms exchanged with their elements", "methods_and_checks": ["Plane-wave PAW DFT, with waves that fade out about a cutoff of 510 eV and end at 561, the one k-point (¼, ¼, ¼) and 0.01 eV of Gaussian smearing. The meta-GGA r²SCAN and the screened hybrid HSE06 each relaxed all the atoms, at a fixed lattice. Each cell is a periodic stack of 200 to 350 atoms or so, and a charge's images are corrected for in a model of layered dielectrics. Each charge has the lowest form that a search found near that site with the charge kept at the defect. Where a level lies outside the stack's gap, one of its charges is only metastable, and may lie several eV over a form that gives its carrier to the bands. A layer's band edges are calculated apart, in the same functional on a k-mesh, and lined up by the potential at its inner atoms. They are the bulk material's, and lack a thin layer's confinement, though a monolayer's are those of the lone sheet. A crystal's have r²SCAN's shift from spin–orbit coupling, which nothing else has, and a glass's lie in the tails of its bands. Against 10 measured levels of dangling bonds at Si and SiC under SiO₂, HSE06 was 0.58 eV off on average (28% of the gap). That failed our check, as it did no better between like cases than predicting no change. On Si its +1/0 levels were on average 0.31 eV too low (28%), and its 0/−1 levels 0.13 eV too high (12%). On SiC those of a C adatom over a second-layer C, which may not be the measured centre, were 2.01 eV too high (62%). Against 46 measured levels of main-group defects in bulk crystals, placed in the middle of such stacks' channels, HSE06 gave a value for 43, and was 0.13 eV off on average (7% of the gap). That missed our marks, but beat predicting no change between like cases. Against 24 measured levels of transition metals placed likewise, HSE06 was 0.18 eV off on average (13% of the gap). That passed our check. Against 9 measured levels in insulators, which are less surely assigned, HSE06 gave a value for 7, and was 0.54 eV off on average (8% of the insulator's calculated gap), mostly too low. That missed our marks, but beat predicting no change between like cases. Against 36 measured valence offsets at insulators, HSE06 was 0.73 eV off on average (36% of their size), mostly too low. That missed our marks, but beat predicting no change between like cases. HSE06's isotropic hyperfine couplings were a median of 22% from 9 measured ones. That missed our marks, but beat predicting no change between like cases. On HfO₂ on GaAs(110): Its faces' As was allowed to bond to the film's metal but not to O, which sets a large dipole. One As atom there is threefold. In HSE06 the film's bands, and probably its defects' levels with them, lie 1.1 eV lower against the channel than on a cation-terminated (001) face, and the barrier for electrons is 1.0 eV in place of 2.1."], "members": [{"member": "7.3 Å into the GaAs from interface 1, the upper (110) face of GaAs under HfO₂ (at As57, which was bonded to four Ga)", "HSE06": 2.68, "HISS": 2.96, "r²SCAN": 2.45}, {"member": "5.2 Å into the GaAs from interface 1, the upper (110) face of GaAs under HfO₂ (at As62, which was bonded to four Ga)", "note": "In charge +2 the atoms ended in different forms in HSE06 and r²SCAN, so part of their difference is one of structure.", "HSE06": 2.6, "HISS": 2.73, "r²SCAN": 2.48}, {"member": "3.1 Å into the GaAs from interface 1, the upper (110) face of GaAs under HfO₂ (at As77, which was bonded to four Ga)", "note": "In HSE06 these atoms have left their sites in the clean stack, by up to 1.7 Å: in charge +2, Ga218 and Ga75. The energies and levels of such a charge include that rearrangement. A cell of twice the area moves HSE06's energy of charge +2 by +0.17 eV, so the values aren't converged to better than that.", "HSE06": 2.12, "HISS": 2.32, "r²SCAN": 2.08}, {"member": "1.1 Å into the GaAs from interface 1, the upper (110) face of GaAs under HfO₂ (at As87, which was bonded to three Ga and one Hf)", "note": "In HSE06's charge −1 and −2 the atoms that have moved or rebonded reach nearly or right across the cell, so that form may need its own periodic images. ", "HSE06": 1.66, "HISS": 1.77, "r²SCAN": 1.6}], "agreement": {"margin": 0.05, "all methods": {"on_each_member's_sign": {"agree": 4, "disagree": 0}, "on_each_pair's_order": {"agree": 5, "disagree": 0, "too_close_to_tell": 1}}, "HISS against HSE06": {"on_each_member's_sign": {"agree": 4, "disagree": 0}, "on_each_pair's_order": {"agree": 6, "disagree": 0}, "mean_difference": 0.18, "mean_absolute_difference_as_percent_of_the_mean_size": 7.9, "mean_absolute_difference_in_changes_between_members_as_percent_of_their_mean_size": 16.4}, "r²SCAN against HSE06": {"on_each_member's_sign": {"agree": 4, "disagree": 0}, "on_each_pair's_order": {"agree": 5, "disagree": 0, "too_close_to_tell": 1}, "mean_difference": -0.112, "mean_absolute_difference_as_percent_of_the_mean_size": 5.0, "mean_absolute_difference_in_changes_between_members_as_percent_of_their_mean_size": 17.8}}}, {"quantity": "the formation energy of charge −1, in eV, with atoms exchanged with their elements and the Fermi level at the valence edge of GaAs", "methods_and_checks": ["Plane-wave PAW DFT, with waves that fade out about a cutoff of 510 eV and end at 561, the one k-point (¼, ¼, ¼) and 0.01 eV of Gaussian smearing. The meta-GGA r²SCAN and the screened hybrid HSE06 each relaxed all the atoms, at a fixed lattice. Each cell is a periodic stack of 200 to 350 atoms or so, and a charge's images are corrected for in a model of layered dielectrics. Each charge has the lowest form that a search found near that site with the charge kept at the defect. Where a level lies outside the stack's gap, one of its charges is only metastable, and may lie several eV over a form that gives its carrier to the bands. A layer's band edges are calculated apart, in the same functional on a k-mesh, and lined up by the potential at its inner atoms. They are the bulk material's, and lack a thin layer's confinement, though a monolayer's are those of the lone sheet. A crystal's have r²SCAN's shift from spin–orbit coupling, which nothing else has, and a glass's lie in the tails of its bands. Against 10 measured levels of dangling bonds at Si and SiC under SiO₂, HSE06 was 0.58 eV off on average (28% of the gap). That failed our check, as it did no better between like cases than predicting no change. On Si its +1/0 levels were on average 0.31 eV too low (28%), and its 0/−1 levels 0.13 eV too high (12%). On SiC those of a C adatom over a second-layer C, which may not be the measured centre, were 2.01 eV too high (62%). Against 46 measured levels of main-group defects in bulk crystals, placed in the middle of such stacks' channels, HSE06 gave a value for 43, and was 0.13 eV off on average (7% of the gap). That missed our marks, but beat predicting no change between like cases. Against 24 measured levels of transition metals placed likewise, HSE06 was 0.18 eV off on average (13% of the gap). That passed our check. Against 9 measured levels in insulators, which are less surely assigned, HSE06 gave a value for 7, and was 0.54 eV off on average (8% of the insulator's calculated gap), mostly too low. That missed our marks, but beat predicting no change between like cases. Against 36 measured valence offsets at insulators, HSE06 was 0.73 eV off on average (36% of their size), mostly too low. That missed our marks, but beat predicting no change between like cases. HSE06's isotropic hyperfine couplings were a median of 22% from 9 measured ones. That missed our marks, but beat predicting no change between like cases. On HfO₂ on GaAs(110): Its faces' As was allowed to bond to the film's metal but not to O, which sets a large dipole. One As atom there is threefold. In HSE06 the film's bands, and probably its defects' levels with them, lie 1.1 eV lower against the channel than on a cation-terminated (001) face, and the barrier for electrons is 1.0 eV in place of 2.1."], "members": [{"member": "7.3 Å into the GaAs from interface 1, the upper (110) face of GaAs under HfO₂ (at As57, which was bonded to four Ga)", "HSE06": 3.05, "HISS": 3.42, "r²SCAN": 2.63}, {"member": "5.2 Å into the GaAs from interface 1, the upper (110) face of GaAs under HfO₂ (at As62, which was bonded to four Ga)", "note": "In charge +2 the atoms ended in different forms in HSE06 and r²SCAN, so part of their difference is one of structure.", "HSE06": 3.06, "HISS": 3.43, "r²SCAN": 2.64}, {"member": "3.1 Å into the GaAs from interface 1, the upper (110) face of GaAs under HfO₂ (at As77, which was bonded to four Ga)", "note": "In HSE06 these atoms have left their sites in the clean stack, by up to 1.7 Å: in charge +2, Ga218 and Ga75. The energies and levels of such a charge include that rearrangement. A cell of twice the area moves HSE06's energy of charge +2 by +0.17 eV, so the values aren't converged to better than that.", "HSE06": 2.97, "HISS": 3.36, "r²SCAN": 2.58}, {"member": "1.1 Å into the GaAs from interface 1, the upper (110) face of GaAs under HfO₂ (at As87, which was bonded to three Ga and one Hf)", "note": "In HSE06's charge −1 and −2 the atoms that have moved or rebonded reach nearly or right across the cell, so that form may need its own periodic images. ", "HSE06": 2.64, "HISS": 2.96, "r²SCAN": 2.29}], "agreement": {"margin": 0.05, "all methods": {"on_each_member's_sign": {"agree": 4, "disagree": 0}, "on_each_pair's_order": {"agree": 4, "disagree": 0, "too_close_to_tell": 2}}, "HISS against HSE06": {"on_each_member's_sign": {"agree": 4, "disagree": 0}, "on_each_pair's_order": {"agree": 5, "disagree": 0, "too_close_to_tell": 1}, "mean_difference": 0.362, "mean_absolute_difference_as_percent_of_the_mean_size": 12.4, "mean_absolute_difference_in_changes_between_members_as_percent_of_their_mean_size": 15.7}, "r²SCAN against HSE06": {"on_each_member's_sign": {"agree": 4, "disagree": 0}, "on_each_pair's_order": {"agree": 4, "disagree": 0, "too_close_to_tell": 2}, "mean_difference": -0.395, "mean_absolute_difference_as_percent_of_the_mean_size": 13.5, "mean_absolute_difference_in_changes_between_members_as_percent_of_their_mean_size": 17.9}}}, {"quantity": "the formation energy of charge −2, in eV, with atoms exchanged with their elements and the Fermi level at the valence edge of GaAs", "methods_and_checks": ["Plane-wave PAW DFT, with waves that fade out about a cutoff of 510 eV and end at 561, the one k-point (¼, ¼, ¼) and 0.01 eV of Gaussian smearing. The meta-GGA r²SCAN and the screened hybrid HSE06 each relaxed all the atoms, at a fixed lattice. Each cell is a periodic stack of 200 to 350 atoms or so, and a charge's images are corrected for in a model of layered dielectrics. Each charge has the lowest form that a search found near that site with the charge kept at the defect. Where a level lies outside the stack's gap, one of its charges is only metastable, and may lie several eV over a form that gives its carrier to the bands. A layer's band edges are calculated apart, in the same functional on a k-mesh, and lined up by the potential at its inner atoms. They are the bulk material's, and lack a thin layer's confinement, though a monolayer's are those of the lone sheet. A crystal's have r²SCAN's shift from spin–orbit coupling, which nothing else has, and a glass's lie in the tails of its bands. Against 10 measured levels of dangling bonds at Si and SiC under SiO₂, HSE06 was 0.58 eV off on average (28% of the gap). That failed our check, as it did no better between like cases than predicting no change. On Si its +1/0 levels were on average 0.31 eV too low (28%), and its 0/−1 levels 0.13 eV too high (12%). On SiC those of a C adatom over a second-layer C, which may not be the measured centre, were 2.01 eV too high (62%). Against 46 measured levels of main-group defects in bulk crystals, placed in the middle of such stacks' channels, HSE06 gave a value for 43, and was 0.13 eV off on average (7% of the gap). That missed our marks, but beat predicting no change between like cases. Against 24 measured levels of transition metals placed likewise, HSE06 was 0.18 eV off on average (13% of the gap). That passed our check. Against 9 measured levels in insulators, which are less surely assigned, HSE06 gave a value for 7, and was 0.54 eV off on average (8% of the insulator's calculated gap), mostly too low. That missed our marks, but beat predicting no change between like cases. Against 36 measured valence offsets at insulators, HSE06 was 0.73 eV off on average (36% of their size), mostly too low. That missed our marks, but beat predicting no change between like cases. HSE06's isotropic hyperfine couplings were a median of 22% from 9 measured ones. That missed our marks, but beat predicting no change between like cases. On HfO₂ on GaAs(110): Its faces' As was allowed to bond to the film's metal but not to O, which sets a large dipole. One As atom there is threefold. In HSE06 the film's bands, and probably its defects' levels with them, lie 1.1 eV lower against the channel than on a cation-terminated (001) face, and the barrier for electrons is 1.0 eV in place of 2.1."], "members": [{"member": "7.3 Å into the GaAs from interface 1, the upper (110) face of GaAs under HfO₂ (at As57, which was bonded to four Ga)", "HSE06": 3.73, "HISS": 4.25, "r²SCAN": 3.1}, {"member": "5.2 Å into the GaAs from interface 1, the upper (110) face of GaAs under HfO₂ (at As62, which was bonded to four Ga)", "note": "In charge +2 the atoms ended in different forms in HSE06 and r²SCAN, so part of their difference is one of structure.", "HSE06": 3.7, "HISS": 4.23, "r²SCAN": 3.07}, {"member": "3.1 Å into the GaAs from interface 1, the upper (110) face of GaAs under HfO₂ (at As77, which was bonded to four Ga)", "note": "In HSE06 these atoms have left their sites in the clean stack, by up to 1.7 Å: in charge +2, Ga218 and Ga75. The energies and levels of such a charge include that rearrangement. A cell of twice the area moves HSE06's energy of charge +2 by +0.17 eV, so the values aren't converged to better than that.", "HSE06": 3.56, "HISS": 4.11, "r²SCAN": 2.95}, {"member": "1.1 Å into the GaAs from interface 1, the upper (110) face of GaAs under HfO₂ (at As87, which was bonded to three Ga and one Hf)", "note": "In HSE06's charge −1 and −2 the atoms that have moved or rebonded reach nearly or right across the cell, so that form may need its own periodic images. ", "HSE06": 3.68, "HISS": 4.26, "r²SCAN": 3.08}], "agreement": {"margin": 0.05, "all methods": {"on_each_member's_sign": {"agree": 4, "disagree": 0}, "on_each_pair's_order": {"agree": 3, "disagree": 0, "too_close_to_tell": 3}}, "HISS against HSE06": {"on_each_member's_sign": {"agree": 4, "disagree": 0}, "on_each_pair's_order": {"agree": 3, "disagree": 0, "too_close_to_tell": 3}, "mean_difference": 0.545, "mean_absolute_difference_as_percent_of_the_mean_size": 14.9, "mean_absolute_difference_in_changes_between_members_as_percent_of_their_mean_size": 37.7}, "r²SCAN against HSE06": {"on_each_member's_sign": {"agree": 4, "disagree": 0}, "on_each_pair's_order": {"agree": 3, "disagree": 0, "too_close_to_tell": 3}, "mean_difference": -0.618, "mean_absolute_difference_as_percent_of_the_mean_size": 16.8, "mean_absolute_difference_in_changes_between_members_as_percent_of_their_mean_size": 20.8}}}]}